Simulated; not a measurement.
{"formula": "ZnTaO3", "space_group": "P-1", "property": "band gap", "method": {"name": "HSE06, without phonons or spin–orbit coupling, but for the values that name the coupling", "program": "dft", "known_error": "In our tests on 25 oxides of early transition metals to which it gave 2 to 4 eV, HSE06 missed the measured gap, mostly an edge of absorption, by 0.4 eV on average, and was usually too wide."}, "notes": ["The change that spin–orbit coupling makes to the gap is from HSE06 made self-consistent with it.", "Coordinates of k are in the reciprocal axes of the conventional cell."], "values": {"band_gap_eV": 2.68, "gap_type": "indirect", "valence_top_at": "zone-boundary point k = (0, 0.5, −0.5)", "conduction_bottom_at": "Γ", "least_direct_gap_eV": 2.95, "least_direct_gap_at": "zone-boundary point k = (0, 0.5, 0)", "band_gap_with_spin_orbit_eV": 2.67, "least_direct_gap_with_spin_orbit_eV": 2.95}, "structure": {"cell": {"a": 3.841, "b": 3.895, "c": 9.362, "alpha": 89.49, "beta": 78.11, "gamma": 87.16}, "sites": [["Zn", "2i", 0.223, 0.2854, 0.0046], ["Ta", "2i", 0.3246, 0.9655, 0.3519], ["O", "2i", 0.2027, 0.0055, 0.5926], ["O", "2i", 0.3285, 0.4876, 0.3537], ["O", "2i", 0.4244, 0.9919, 0.1449]], "relaxed_in": "r²SCAN", "starting_structure": "a calculated one from the Alexandria database"}, "ground_state": {"method": "r²SCAN", "program": "dft", "energy_above_hull_meV_per_atom": 122, "band_gap_eV": 2.1, "band_gap_with_spin_orbit_eV": 2.09, "magnetic_order": "none"}, "run_times": {"this_property": ["HSE06 single point with band energies, 2 runs (10 atoms): 11 s (36 k-points, bands at 1 k-point) and 17 s (72 k-points, bands at 6 k-points) on 16 vCPUs (AMD EPYC).", "HSE06+SOC single point with band energies (10 atoms, 36 k-points, bands at 1 k-point): 66 s on 16 vCPUs (AMD EPYC).", "Together these used 25 vCPU-minutes."]}}